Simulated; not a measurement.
{"formula": "Lu6WO12", "space_group": "R-3", "property": "point defect", "of": {"defect": "interstitial O"}, "method": {"name": "r²SCAN supercell at one k-point, searched from several starting structures in PBEsol, corrected for its size, and set against HSE06's band edges", "program": "VASP 6.6.1, with our DFT code for the band edges and the permittivity, and pydefect 0.10.1 for the correction"}, "notes": ["Charges from +2 to −2 were calculated, in a supercell of 76 atoms whose images lie 9.6 Å apart. There, at one mean-value k-point, away from Γ, VASP relaxed 18 defect structures with PBEsol, and then, with r²SCAN, the best at each charge that the defect held. A relaxation stops, often at its first step in the second functional, once it is predicted to gain under 4 meV more in the first or 8 meV in the second, and that gain is counted. One that runs out of steps may have up to 50 meV left. The size correction (after Kumagai and Oba) uses a static permittivity of 18 to 27 by axis.", "The band edges are HSE06's, by our DFT code, 4.3 eV apart. Aligned by the mean electrostatic potential, HSE06's valence-band top lies 0.96 eV below r²SCAN's, and its conduction-band bottom 0.40 eV above r²SCAN's, whose gap is 2.96 eV with the supercell's settings. These values leave out spin–orbit coupling, which narrows the ground state's gap by 0.24 eV. Unless it is said below, a deep level stays put while those edges move, so its depth changes by that edge's shift.", "Only its likeliest places were calculated, so a lower one may have been missed. Only the nearest neighbours are listed, so longer bonds may be left out.", "The remaining notes are on the crystal's structure and ground state.", "In a wide-gap oxide of Ti, V, Nb, Ta, Mo or W, the gap in r²SCAN is typically 0 to 15% below the measured edge of absorption, by our tests.", "With spin–orbit coupling a gap in r²SCAN is usually too narrow, so it needn't be nearer the real one than the gap without."], "caution": "Some of these results are doubtful; see the notes after them.", "values": {"stable_charges": null, "transition_levels": null, "formation_energy_with_fermi_level_at_valence_band_top_eV": null, "formation_energy_with_fermi_level_in_mid_gap_eV": null}, "structure": {"cell": {"a": 9.601, "c": 9.118}, "sites": [["Lu", "18f", 0.0395, 0.2535, 0.6422], ["W", "3a", 0, 0, 0], ["O", "18f", 0.0301, 0.2209, 0.3981], ["O", "18f", 0.0338, 0.1836, 0.8852]], "relaxed_in": "r²SCAN", "starting_structure": "a calculated one from the Alexandria database"}, "ground_state": {"method": "r²SCAN", "program": "our DFT code", "energy_above_hull_meV_per_atom": 0, "magnetic_order": "none"}, "notes_on_the_results": {"notes": ["The defect's levels aren't settled, since r²SCAN puts Lu's 4f levels so high that they make much of the valence-band top, and would take a hole that belongs elsewhere.", "What follows is what came out all the same, and none of it is settled. As the Fermi level rises through the gap, the defect's charge goes from 0 to −2. (0/−2) lies 1.64 eV above the valence-band top and 2.68 eV below the conduction-band bottom. It takes more than one electron at once (negative U), and there the charge −1 lies 0.58 eV higher with its hole self-trapped (and its self-interaction taken out).", "At a charge of −2, it has 1 W at 2.01 Å, 3 Lu at 2.24 Å and 3 O at 2.37 Å. At a charge of 0, it has 1 O at 1.48 Å.", "Formation energy, not settled: 1.57 eV with the Fermi level in mid-gap (2.62 eV at the valence-band top and −2.74 eV at the conduction-band bottom), under the conditions of growth that favour the defect most, with a chemical potential, counted from the element at 0 K, of −1.10 eV for O, in equilibrium with O₂ gas at 1000 K and 1 bar. Under the conditions that favour it least, it costs 2.38 eV more. Where the energy is below zero, the defect would form until it had moved the Fermi level.", "At a charge of +1, r²SCAN's own state would be stable. It is left out, since this method can't put a further hole's energy on the same footing as the trapped first one's, so the defect may well turn positive.", "These further numbers aren't settled. A state at a charge of +1 isn't counted, since this method can't put a further, loosely held hole on the same footing as the trapped first one. If it is counted, then by r²SCAN's own states, at +2, +1, 0 and −2, without the trapped one, (+1/0) lies 1.06 eV above the valence-band top. The distortion that traps the hole costs 1.28 eV, so that its light would peak at 1.98 eV."], "on_the_method": {"known_error": "This sort of defect wasn't checked systematically, but donors' levels deeper than 0.1 eV were 0.4 eV from measured ones on average, and anion vacancies' 0.6 eV; formation energies were 0.5 eV off for Schottky and Frenkel pairs, nearly all in halides, and a like calculation of neutral oxygen vacancies was 0.8 eV off."}}, "run_times": {"this_property": ["Our DFT code, r²SCAN single point (19 atoms, 54 k-points): 7 s on 4 vCPUs (AMD EPYC 9R45).", "Our DFT code, HSE06 single point with band energies (19 atoms, 3×3×3 k-mesh, bands at 4 k-points): 88 s on 16 vCPUs (AMD EPYC).", "Our DFT code, r²SCAN single point with band energies (19 atoms, 100 k-points, bands at 4 k-points): 15 s on 4 vCPUs (AMD EPYC).", "Our DFT code, r²SCAN DFPT Γ-point phonons, permittivity and Born charges with their ground state (19 atoms, 54 k-points, further k-points of its own for the field's response): 4.3 min on 4 vCPUs (Intel Xeon Platinum 8488C).", "pydefect, finite-size charge corrections, 26 runs: 2 to 6 s each on 4 vCPUs, summing to 77 s.", "Its runs, timed or not, include those on the perfect crystal, and any on an element, but not those behind its hull of competing phases."]}}